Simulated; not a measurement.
{"formula": "C14H14O3", "space_group": "P-1", "property": "relaxed structure and formation energy", "method": {"name": "r²SCAN+rVV10", "program": "dft", "known_error": "On molecular and organic crystals with hydrogen in our tests, none with a Hubbard U, it put 14 formation energies 0.1 eV per atom below their measured enthalpies, and made volumes 5% too small, on average. Its competing phases and elements may have used any of our builds. Put on one zero, their energies agreed within 0.13 meV per atom in nine of ten, but about one magnetic run in fifty ended in another state."}, "notes": ["The hull is built from a list of measured and predicted phases of these elements, in the same method. Most of those were relaxed by a learned potential and then loosely by DFT, which in a few left the potential's cell as it was.", "The formation energy leaves out zero-point energy, which matters with so much hydrogen.", "The cohesive energy is relative to free atoms, and not to free molecules.", "An organic compound can lie far above the hull and still keep, since its bonds change only over high barriers.", "The groups are judged by their atoms' distances, and leave out bonds to metals.", "A label such as C1 counts that element's sites, in the structure's order.", "The formation energy is relative to graphite, H₂ molecules and O₂ molecules.", "Our list of phases has no other structure of this formula, so none was compared.", "In a crystal of molecules, the gap in r²SCAN+rVV10 was typically 35 to 45% narrower than by G₀W₀ in our tests."], "values": {"formation_energy_eV_per_atom": -0.187, "energy_above_hull_meV_per_atom": 206, "cohesive_energy_eV_per_atom": 5.0, "band_gap_eV": 2.73, "gap_is_direct": true, "least_direct_gap_eV": 2.73, "density_g_per_cm3": 1.46, "volume_Å3_per_atom": 8.46, "magnetic_order": "none", "covalent_groups_of_non_metals_per_formula_unit": {"C14H14O3": 1}, "dimensions_of_bonding": 0, "is_polar": false, "nearest_neighbours_Å": {"C–H": 1.08, "C–O": 1.21, "C–C": 1.33}, "neighbours": {"C1": "1 H at 1.09 Å and 2 C at 1.34 and 1.50 Å (C–C–C 127°)", "C2, C3, C5 and C13": "3 C at 1.33 to 1.50 Å", "C4": "3 H at 1.09 Å and 1 C at 1.49 Å", "C6, C9 and C11": "2 H at 1.09 to 1.10 Å (106 to 107° apart) and 2 C at 1.50 to 1.54 Å (C–C–C 104 to 116°)", "C7": "1 H at 1.10 Å, 1 O at 1.45 Å and 2 C at 1.49 and 1.55 Å", "C8": "1 H at 1.10 Å and 3 C (1 at 1.50, 1 at 1.53 and 1 at 1.55 Å)", "C10": "1 O at 1.23 Å and 2 C at 1.47 and 1.51 Å", "C12": "2 O at 1.21 and 1.36 Å and 1 C at 1.48 Å", "C14": "2 H at 1.08 Å (118° apart) and 1 C at 1.33 Å", "H1, H2, H3, H4, H5, H6, H7, H8, H9, H10, H11, H12, H13 and H14": "1 C at 1.08 to 1.10 Å", "O1": "2 C at 1.36 and 1.45 Å (111° apart)", "O2 and O3": "1 C at 1.21 to 1.23 Å"}, "lowest_mixture_of_other_formulas": [{"formula": "C", "share_of_atoms": 0.387}, {"formula": "CH4", "space_group": "I-43m", "share_of_atoms": 0.323, "formation_energy_eV_per_atom": -0.258, "structure_is_from": "the Materials Project"}, {"formula": "H2O", "space_group": "R-3", "share_of_atoms": 0.29, "formation_energy_eV_per_atom": -1.067, "structure_is_from": "the Materials Project"}], "energy_above_that_mixture_meV_per_atom": 206}, "structure": {"cell": {"a": 7.667, "b": 8.365, "c": 9.407, "alpha": 110.14, "beta": 107.13, "gamma": 96.94}, "sites": [["C", "2i", 0.0043, 0.3558, 0.2376], ["C", "2i", 0.0292, 0.0548, 0.2259], ["C", "2i", 0.0638, 0.8189, 0.8191], ["C", "2i", 0.0375, 0.284, 0.8701], ["C", "2i", 0.0765, 0.1137, 0.8677], ["C", "2i", 0.199, 0.4599, 0.3522], ["C", "2i", 0.212, 0.1152, 0.3639], ["C", "2i", 0.2128, 0.2668, 0.5154], ["C", "2i", 0.254, 0.9189, 0.9463], ["C", "2i", 0.2525, 0.1083, 0.9804], ["C", "2i", 0.2619, 0.4511, 0.5198], ["C", "2i", 0.3328, 0.0397, 0.5811], ["C", "2i", 0.3416, 0.2299, 0.6482], ["C", "2i", 0.4552, 0.3392, 0.7973], ["H", "2i", 0.1028, 0.7069, 0.1283], ["H", "2i", 0.1432, 0.3903, 0.9774], ["H", "2i", 0.089, 0.5741, 0.8136], ["H", "2i", 0.0693, 0.2392, 0.517], ["H", "2i", 0.045, 0.3024, 0.7626], ["H", "2i", 0.215, 0.5981, 0.3711], ["H", "2i", 0.2829, 0.8963, 0.0579], ["H", "2i", 0.2966, 0.4133, 0.2918], ["H", "2i", 0.1997, 0.5369, 0.5966], ["H", "2i", 0.3301, 0.1534, 0.329], ["H", "2i", 0.3665, 0.8862, 0.9002], ["H", "2i", 0.414, 0.5057, 0.5783], ["H", "2i", 0.4607, 0.7125, 0.1226], ["H", "2i", 0.5312, 0.5202, 0.1575], ["O", "2i", 0.2482, 0.9744, 0.4169], ["O", "2i", 0.3772, 0.2366, 0.085], ["O", "2i", 0.3863, 0.9466, 0.6496]], "relaxed_in": "r²SCAN+rVV10", "before_relaxation": {"source": "a measured one from the Crystallography Open Database", "space_group": "P-1", "cell": {"a": 8.107, "b": 8.585, "c": 9.637, "alpha": 112.31, "beta": 107.09, "gamma": 97.02}, "sites": [["C", "2i", 0.0065, 0.3406, 0.2603], ["C", "2i", 0.0163, 0.0374, 0.2319], ["C", "2i", 0.0633, 0.8301, 0.802], ["C", "2i", 0.0646, 0.301, 0.8868], ["C", "2i", 0.0903, 0.1257, 0.8684], ["C", "2i", 0.185, 0.4523, 0.3811], ["C", "2i", 0.1967, 0.0894, 0.3611], ["C", "2i", 0.2261, 0.2485, 0.5159], ["C", "2i", 0.2449, 0.9245, 0.9316], ["C", "2i", 0.2541, 0.1135, 0.9765], ["C", "2i", 0.2806, 0.4217, 0.5169], ["C", "2i", 0.3292, 0.0192, 0.5685], ["C", "2i", 0.3551, 0.2095, 0.6388], ["C", "2i", 0.4778, 0.3152, 0.7821], ["H", "2i", 0.0479, 0.7134, 0.1924], ["H", "2i", 0.0653, 0.3664, 0.993], ["H", "2i", 0.0693, 0.5999, 0.7783], ["H", "2i", 0.1132, 0.2415, 0.5342], ["H", "2i", 0.1598, 0.3626, 0.8717], ["H", "2i", 0.173, 0.5704, 0.4257], ["H", "2i", 0.2572, 0.8995, 0.0237], ["H", "2i", 0.2633, 0.4515, 0.3218], ["H", "2i", 0.2733, 0.5097, 0.6128], ["H", "2i", 0.289, 0.1122, 0.3194], ["H", "2i", 0.3381, 0.8916, 0.8915], ["H", "2i", 0.4057, 0.4426, 0.5297], ["H", "2i", 0.44, 0.728, 0.155], ["H", "2i", 0.499, 0.541, 0.174], ["O", "2i", 0.2224, 0.9512, 0.4114], ["O", "2i", 0.3776, 0.2366, 0.0842], ["O", "2i", 0.3872, 0.9284, 0.6295]]}}, "measured": ["The calculation began from the structure of COD 1502611 (Grillet et al., Organic letters, 2011, doi:10.1021/ol2028515)."], "notes_on_the_results": {"notes": ["DFT reaches this structure both by itself and after a learned potential has taken the relaxation's first steps. No distortion of lower symmetry was looked for, except any that an order of spins or orbitals brings, so the crystal may be unstable against one.", "Its volume ends 8% smaller than in the measured structure from which it began. The calculation leaves out thermal and zero-point expansion.", "The strongest bonds, judged by their lengths, form separate C₁₄H₁₄O₃ groups, and the shortest contact between those is H–H at 2.08 Å. Between atoms other than H it is O–O at 3.09 Å.", "No moments survive from a start with parallel spins.", "The band gap is direct, at the zone-boundary point k = (0.5, −0.5, 0). Here k is in the reciprocal axes of the conventional cell."]}, "run_times": {"relaxation_and_ground_state": ["The learned potential PET-MAD, first guess at the structure, which DFT may not use (62 atoms): 70 s on 4 vCPUs (AMD EPYC).", "r²SCAN+rVV10 single point, 2 runs (62 atoms, spin-polarised): 11 s (16 k-points) and 33 s (3×3×3 k-mesh) on 16 vCPUs (Intel Xeon).", "r²SCAN+rVV10 relaxation, 4 runs (62 atoms): from 16 s (3×3×3 k-mesh, 2 steps) to 48 s (3×3×3 k-mesh, 14 steps) on 16 vCPUs (Intel Xeon), summing to 2.2 min.", "r²SCAN+rVV10 single point with band energies, 2 runs (62 atoms, 3×3×3 k-mesh): 15 s (bands at 32 k-points) and 35 s (bands at 93 k-points) on 16 vCPUs (Intel Xeon).", "Together these used 66 vCPU-minutes."]}}